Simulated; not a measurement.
{"formula": "BaCdAsI", "space_group": "R-3m", "property": "spin–orbit splittings at the band edges", "method": {"name": "r²SCAN with spin–orbit coupling", "program": "dft", "known_error": "In our tests on 11 semiconductors with no atom heavier than tellurium, r²SCAN's split-off energies were typically 5% under the measured ones (in Carrier and Wei, arXiv:cond-mat/0403409), while its gaps are usually too narrow, and its spin splittings have had only one test against measurement (Sakano et al., arXiv:1205.3005)."}, "notes": ["The bands, and so the gap, were made self-consistent with spin–orbit coupling, with no atom moved.", "The crystal has an inversion, which with time reversal keeps every level twofold, so no band's spins are split.", "Coordinates of k are in the reciprocal axes of the conventional cell.", "The remaining notes are on the crystal's structure and ground state.", "With spin–orbit coupling a gap in r²SCAN+rVV10 is usually too narrow, so it needn't be nearer the real one than the gap without."], "caution": "The crystal's structure or ground state is in some doubt; see the notes after the results.", "values": {"r²SCAN_gap_without_the_coupling_eV": 0.88, "r²SCAN_gap_with_the_coupling_eV": 0.78, "valence_top_at": "Γ", "conduction_bottom_at": "near k = (0, 0, 1)", "valence_spin_splitting_meV": 0, "valence_spin_splitting_coefficient_α_eV_Å": 0, "conduction_spin_splitting_meV": 0, "conduction_spin_splitting_coefficient_α_eV_Å": 0}, "structure": {"cell": {"a": 4.624, "c": 45.302}, "sites": [["Ba", "6c", 0, 0, 0.0838], ["Cd", "6c", 0, 0, 0.3114], ["As", "6c", 0, 0, 0.373], ["I", "6c", 0, 0, 0.2038]], "relaxed_in": "r²SCAN+rVV10", "starting_structure": "a calculated one from the Alexandria database"}, "ground_state": {"method": "r²SCAN+rVV10", "program": "dft", "energy_above_hull_meV_per_atom": 72, "magnetic_order": "none"}, "notes_on_the_results": {"notes": ["Without the coupling, the valence edge at Γ has three levels within 134 meV. With it, the second pair of levels there lies 61 meV lower than the first, and the third 360 meV lower. The closest fit to one threefold level has a split-off energy of 307 meV. That doesn't count as a value, since without the coupling another level lies 530 meV lower, and the coupling here may be strong enough to mingle the two.", "Without the coupling, the conduction edge isn't a threefold level that lies clear of the other bands, so it gets no split-off energy.", "The remaining notes are on the crystal's structure and ground state.", "At its size, the gap in r²SCAN+rVV10 is typically 20 to 40% too narrow, by our tests, and can be under half the real one."]}, "run_times": {"this_property": ["r²SCAN single point, 2 runs (8 atoms): 9 s (49 k-points) and 14 s (128 k-points) on 4 vCPUs (Intel Xeon).", "r²SCAN single point with band energies, 2 runs (8 atoms, 100 k-points): 19 s (bands at 13 k-points) and 27 s (bands at 59 k-points) on 4 vCPUs (Intel Xeon).", "r²SCAN+SOC single point with band energies (8 atoms, 64 k-points, with a search for the band edges over many further k-points): 13 s on 16 vCPUs (Intel Xeon).", "Together these used 8.1 vCPU-minutes."]}}